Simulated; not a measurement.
{"formula": "C18H12N6NiS4", "space_group": "P-1", "property": "Bader charges", "method": {"name": "r²SCAN+rVV10, with Bader's analysis of the density", "program": "our DFT code", "known_error": "In our tests on over 100 crystals, our DFT code's and VASP's mean charges of an element differed by 0.01 e in the median, and by about 0.3 e at most, in perchlorates, where our DFT code's match a calculation with all the electrons."}, "notes": ["Sites are numbered by element in the order of the structure's list, and are given only where an element's atoms differ by 0.05 e or more.", "A Bader charge is not an oxidation state: in a salt it's usually smaller, and in an alloy it also counts how the atoms share the space.", "Our own script averages the atoms' charges, and gives any maximum of the density on a bond between two like atoms of a non-metal or metalloid to those atoms."], "caution": "The crystal's structure or ground state is in some doubt; see the notes after the results.", "values": {"mean_charges_e": {"Ni": 0.54, "C": 0.31, "N": -1.31, "H": 0.2, "S": -0.13}, "charges_of_unlike_sites_e": {"C1": 0.47, "C2": 0.47, "C3": 0.04, "C4": 0.03, "C5": -0.04, "C6": 0.0, "C7": 0.9, "C8": -0.04, "C9": 0.92, "N1": -1.35, "N2": -1.3, "N3": -1.28, "H1": 0.51, "H2": 0.16, "H3": 0.14, "H4": 0.14, "H5": 0.11, "H6": 0.12}, "mean_basin_volumes_Å3": {"Ni": 14.1, "C": 10.5, "N": 19.2, "H": 5.2, "S": 26.7}}, "structure": {"cell": {"a": 7.321, "b": 8.87, "c": 9.236, "alpha": 115.4, "beta": 94.58, "gamma": 108.25}, "sites": [["Ni", "1a", 0, 0, 0], ["C", "2i", 0.1475, 0.4809, 0.2717], ["C", "2i", 0.1877, 0.7797, 0.4571], ["C", "2i", 0.2178, 0.4582, 0.4008], ["C", "2i", 0.2594, 0.763, 0.5897], ["C", "2i", 0.2611, 0.191, 0.8368], ["C", "2i", 0.2746, 0.6007, 0.561], ["C", "2i", 0.3173, 0.2546, 0.725], ["C", "2i", 0.3978, 0.2066, 0.9592], ["C", "2i", 0.398, 0.6958, 0.0113], ["N", "2i", 0.1343, 0.6391, 0.3037], ["N", "2i", 0.2304, 0.6106, 0.985], ["N", "2i", 0.3568, 0.299, 0.6262], ["H", "2i", 0.0824, 0.6525, 0.2055], ["H", "2i", 0.0993, 0.3777, 0.1429], ["H", "2i", 0.1702, 0.8999, 0.4663], ["H", "2i", 0.2289, 0.3312, 0.376], ["H", "2i", 0.3022, 0.875, 0.7138], ["H", "2i", 0.3314, 0.5841, 0.6627], ["S", "2i", 0.0098, 0.0779, 0.8088], ["S", "2i", 0.3191, 0.1047, 0.0785]], "relaxed_in": "r²SCAN+rVV10", "starting_structure": "a measured one from the Crystallography Open Database"}, "ground_state": {"method": "r²SCAN+rVV10", "program": "our DFT code", "energy_above_hull_meV_per_atom": 286, "magnetic_order": "none"}, "notes_on_the_results": {"notes": ["The basins leave out 2% of the cell, where the density is under 0.001 electrons per bohr³.", "The remaining notes are on the crystal's structure and ground state.", "In our tests on crystals of molecules, so narrow a gap in r²SCAN+rVV10 was typically 40 to 50% narrower than HSE06's."]}, "run_times": {"this_property": ["Our DFT code, r²SCAN+rVV10 single point with Bader charges (41 atoms, 80 k-points): 32 s on 16 vCPUs (AMD EPYC)."]}}